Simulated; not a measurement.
{"property": "XPS core-level shifts at a defect", "host": "zinc-blende InP", "formula": "InP", "space_group": "F-43m", "defect": "B on a site of In next to an interstitial H", "symbol": "B_In–H_i(+1)", "charge": 1, "series": ["Core-level shifts of B in zinc-blende InP", "Core-level shifts of the host's atoms around a guest on a site of In next to an interstitial H in zinc-blende InP"], "method": "Every value is calculated by DFT, and not measured, in the plane-wave PAW program VASP 6.6.1. The cell has 216 sites, on a lattice from r²SCAN in our DFT code, with one mean-value k-point, a cutoff of 320 eV and the PAW files B_GW, H, In and P_GW. The start is the lowest state of this charge in an earlier search of many sites, shapes and spins, in r²SCAN and HSE06. Its relaxation is in the meta-GGA r²SCAN, as a closed shell. That state's bonds, charges and core levels are used to choose at most three atoms, within 5.5 Å of the defect. On that structure, r²SCAN, the screened hybrid HSE06 and the GGA PBEsol give each one's binding energy as the difference of two total energies (ΔSCF), without and with a whole core hole. Its electron leaves the cell, the valence electrons relax, and the atoms and the other core electrons are held. The hole has no spin, and there is no spin–orbit coupling. Such an energy holds a constant of the PAW file, so only its shift is given, from a reference in the same supercell. Our own code aligns each cell with the perfect one by its far atoms' core levels, and takes out the potential of a charged defect's images, as Kumagai and Oba's point charges (Phys. Rev. B 89, 195205) in the crystal's calculated static permittivity. Bader charges are from critic2, with the smooth valence density summed in the whole density's basins, so they can differ from all-electron ones. The warm-ups start from neutral atoms' density, which in a charged cell draws a harmless warning from VASP's mixer (BRMIX).", "definitions": "A positive shift is to a higher binding energy. It's that between two peaks of one sample, with one Fermi level, in the limit of few defects. A defect that moves the Fermi level also moves all the peaks together, which isn't counted. A charged defect's own potential is counted, with no screening by free carriers or by a nearby defect of the other sign. The initial-state part is from the Kohn–Sham core level in the ground state, and the screening part is the rest, which is negative where the electrons screen the hole better than at the reference. The final state is the one that an SCF with a closed shell reached, and there are no satellites, widths or intensities. Few atoms lie beside a dilute defect, so a shift doesn't show that its peak could be seen. A small v is a vacancy.", "lab_check": "This method missed its lab check, whose mark was a mean miss of 25%. On 36 shifts of a host's atom with one or two known bonds changed, r²SCAN's mean miss was 0.63 eV, or 56% of the measured shifts' mean size (59% in HSE06 and 52% in PBEsol). Of the 34 that were measured at 0.3 eV or more, it gave 33 the right sign and 1 almost no shift, but it gave the smaller shift of Si–H in silicon the wrong sign. All are lines of O, C, Si, Ge or As, so no metal's line was checked, and none was measured at a lone defect in a bulk crystal. They are of the same bond at a surface, at an interface or in a film, where its strain, screening and charge differ. Our shift was too large in 13 of the 14 where our defect was charged (mostly O–H), and too small in 15 of the 22 where it was neutral. On 6 shifts between two forms of a guest, mostly in heavily doped or implanted samples, r²SCAN's mean miss was 2.55 eV (89%), with every sign right. Most of that miss is from two shifts in SiO₂ between forms of opposite charge, which it made about 2.5 times too large.", "known_error": "In our tests in r²SCAN, a cell about twice as large moved 35 shifts at 16 charged defects by a mean 0.02 eV (1.5% of their mean size) and at most 0.08, and 12 shifts at 6 neutral ones by a mean 0.04 eV (6%) and at most 0.15, at a deep defect in silicon. A cutoff of 600 eV with harder PAW files for the light elements moved 20 shifts by a mean 0.01 eV (0.7%). Like atoms' core levels in the perfect cells differ by up to 0.04 eV, and mostly by under 0.01, so a shift of under 0.1 eV means little. Searching 61 defects again, with three times the random moves, found a lower state at 7 of their 183 stable charges (4%).", "notes": ["H has no core level.", "With one k-point, atoms that should be alike beside a deep defect in silicon can differ in their places and shifts, and the most shifted of them is the one given. This host's narrow gap probably gives it the same error.", "In our test on one pair of gas molecules, the frozen core of this PAW file for B made the B 1s shift 7% larger than all-electron ΔSCF's in PySCF.", "In our tests on a few gas molecules, the frozen core of this PAW file for P made P 2p shifts about 8% larger than all-electron ΔSCF's in PySCF."], "lines": [{"line": "B 1s", "atom": "B1", "which": "the defect's own B", "neighbours_in_r²SCAN": "3 P at 1.96 Å", "against": "the line of B_In(0) in the same crystal", "note": "With the hole the far atoms feel only part of the charge that they do of a hole in the perfect crystal (70% in PBEsol). So some charge may have fallen towards that hole, or another final state may lie close by, and this shift is less sure.", "shift_eV": {"r²SCAN": 0.0, "HSE06": 0.19, "PBEsol": -0.13}, "agreement_between_methods": "The three methods disagree on the sign. They span 0.32 eV, or 300% of their mean size.", "parts_in_r²SCAN_eV": {"initial_state": 0.3, "screening": -0.3}, "alignment_and_images_included_in_r²SCAN_eV": 0.18, "reference_sites_in_r²SCAN": [{"neighbours": "4 P at 2.08 Å"}], "shift_in_r²SCAN_in_a_cell_of_512_sites_eV": 0.0}, {"line": "P 2p", "atom": "P3", "which": "a P that is bonded to H, and is on or near a site of its own, 1.4 Å from the nearest part of the defect", "neighbours_in_r²SCAN": "1 H at 1.42 Å and 3 In at 2.56 Å", "against": "the line of P in the perfect crystal", "shift_eV": {"r²SCAN": 0.68, "HSE06": 0.67, "PBEsol": 0.55}, "agreement_between_methods": "The three methods agree on the sign. They span 0.13 eV, or 21% of their mean size.", "parts_in_r²SCAN_eV": {"initial_state": 0.41, "screening": 0.27}, "alignment_and_images_included_in_r²SCAN_eV": 0.14, "reference_sites_in_r²SCAN": [{"neighbours": "4 In at 2.56 Å", "Bader_charge_e": -0.82}], "shift_in_r²SCAN_in_a_cell_of_512_sites_eV": 0.69}, {"line": "P 2p", "atom": "P4", "which": "of the P at and around the defect, the one with the largest initial-state shift, which is on or near a site of its own, 2.0 Å from the nearest part of the defect", "neighbours_in_r²SCAN": "1 B at 1.96 Å and 3 In at 2.64 to 2.66 Å", "against": "the line of P in the perfect crystal", "shift_eV": {"r²SCAN": 0.74, "HSE06": 0.75, "PBEsol": 0.66}, "agreement_between_methods": "The three methods agree on the sign. They span 0.09 eV, or 13% of their mean size.", "parts_in_r²SCAN_eV": {"initial_state": 0.7, "screening": 0.04}, "alignment_and_images_included_in_r²SCAN_eV": 0.14, "reference_sites_in_r²SCAN": [{"neighbours": "4 In at 2.56 Å", "Bader_charge_e": -0.82}], "shift_in_r²SCAN_in_a_cell_of_512_sites_eV": 0.74}], "structure_in_r²SCAN": {"shape": "One B lies 0.73 Å from a 4-fold site of In, with 3 P at 1.96 Å and 1 H at 2.19 Å. One H lies between the sites, with 1 P at 1.42 Å. Those two atoms are 2.19 Å apart.", "largest_force_eV_per_Å": 0.03, "triplet_above_the_closed_shell_at_this_structure_and_k_point_eV": 1.28, "nearest_and_most_shifted_atoms": {"columns": "atom, x, y and z (Å from the defect's middle), and initial-state shift (eV; B 1s, In 3d and P 2p) from its own site in the perfect crystal, or for one of the defect's own atoms from its reference. The initial-state shifts of In are rough here, with the d shell frozen, which has moved them by up to 0.6 eV, or more than their size", "rows": ["B1 0.633 0.630 -0.631 +0.30", "H2 -0.633 -0.630 0.631 –", "P3 -1.449 -1.449 1.448 +0.41", "P4 1.485 1.486 0.912 +0.70", "P5 1.484 -0.913 -1.487 +0.70", "P6 -0.910 1.484 -1.485 +0.70", "In7 -2.827 0.216 2.826 +0.14", "In8 -2.827 -2.826 -0.216 +0.14", "In9 0.217 -2.826 2.825 +0.14", "In10 3.154 0.268 -3.154 +0.34", "In11 3.154 3.154 -0.269 +0.34", "In12 0.268 3.154 -3.155 +0.34", "In13 3.079 0.186 2.597 +0.45", "In14 3.079 -2.598 -0.187 +0.45", "In15 0.184 3.079 2.597 +0.46", "In16 0.184 -2.598 -3.080 +0.46", "In17 -2.596 0.186 -3.079 +0.45"]}, "references": {"B_In(0)": "One B lies on a 4-fold site of In, with 4 P at 2.08 Å."}, "primitive_cell_Å": ["2.9534 -2.9534 0.0000", "-2.9534 0.0000 -2.9533", "2.9534 2.9534 0.0000"], "supercell_matrix": [[-3, -6, -3], [-3, 0, 3], [-3, 0, -3]], "nearest_image_Å": 17.7}, "run_times": ["r²SCAN relaxation in VASP, with core levels and a triplet's single point, 2 runs (216 to 217 atoms): 722 to 1,459 s each on 16 vCPUs (AMD EPYC).", "r²SCAN relaxation of the perfect cell in VASP, with core levels (216 atoms): 286 s on 16 vCPUs (Intel Xeon).", "r²SCAN single point in VASP, and its Bader charges in critic2, 3 runs (216 to 217 atoms): 287 to 446 s each on 16 vCPUs (AMD EPYC, Intel Xeon).", "r²SCAN single points without a core hole and with each, in VASP, from a semilocal warm-up, 3 runs (216 to 217 atoms): 703 to 965 s each on 16 vCPUs (AMD EPYC, Intel Xeon).", "HSE06 single point without a core hole, in VASP, from a semilocal warm-up, 3 runs (216 to 217 atoms): 1,921 to 2,159 s each on 16 vCPUs (AMD EPYC).", "HSE06 single point with a core hole, in VASP, from a semilocal warm-up, 5 runs (216 to 217 atoms): 1,415 to 2,738 s each on 16 vCPUs (AMD EPYC, Intel Xeon).", "PBEsol single points without a core hole and with each, in VASP, from a semilocal warm-up, 3 runs (216 to 217 atoms): 291 to 515 s each on 16 vCPUs (AMD EPYC).", "PBEsol single point without a core hole, in VASP, from a semilocal warm-up (216 atoms): 126 s on 16 vCPUs (Intel Xeon).", "r²SCAN relaxation in VASP, with core levels and a triplet's single point, 2 runs (512 to 513 atoms): 5,410 to 7,542 s each on 32 vCPUs (AMD EPYC).", "r²SCAN relaxation of the perfect cell in VASP, with core levels (512 atoms): 1,435 s on 32 vCPUs (AMD EPYC).", "r²SCAN single points without a core hole and with each, in VASP, from a semilocal warm-up, 3 runs (512 to 513 atoms): 2,288 to 4,765 s each on 32 vCPUs (AMD EPYC, Intel Xeon)."]}